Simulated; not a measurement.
{"formula": "Ti3O3N2", "space_group": "Cmcm", "property": "point defect", "of": {"defect": "interstitial H"}, "method": {"name": "r²SCAN supercell at one k-point, searched from several starting structures in PBEsol, relaxed in VASP, given its energies by single points in our DFT code, corrected for its size, and set against HSE06's band edges", "program": "VASP 6.6.1 for the supercells' structures, with our DFT code for their energies, our DFT code for the band edges and the permittivity, and pydefect 0.10.1 for the correction", "known_error": "Hydrogen's levels were 0.07 eV from measured ones on average in eight semiconductors; formation energies were 0.5 eV off for Schottky and Frenkel pairs, nearly all in halides, and a like calculation of neutral oxygen vacancies was 0.8 eV off. All those tests but the oxygen vacancies' had VASP's energies for the supercells, and not our DFT code's. The cells weren't relaxed again in our DFT code, which would usually change the energies only slightly."}, "notes": ["Charges from +1 to −1 were calculated, in a supercell of 80 atoms whose images lie 9.7 Å apart. There, at one mean-value k-point, away from Γ, VASP relaxed 13 defect structures with PBEsol, and then, with r²SCAN, the best at each charge that the defect held. A relaxation stops, often at its first step in the second functional, once it is predicted to gain under 4 meV more in the first or 8 meV in the second, and that gain is counted. One that runs out of steps may have up to 50 meV left. The size correction (after Kumagai and Oba) uses a static permittivity of 22 to 58 by axis.", "Only its likeliest places were calculated, so a lower one may have been missed. Only the nearest neighbours are listed, so longer bonds may be left out. In such a compound of Ti, HSE06's gap may be too wide as well as too narrow, and the levels' depths err with it. The edges' error also passes into the formation energies of charged states, and of those with a shallow or localised carrier.", "The remaining notes are on the crystal's structure and ground state.", "The gap in r²SCAN is typically 20 to 30% too narrow, by our tests."], "caution": "Some of these results are doubtful; see the notes after them.", "structure": {"cell": {"a": 3.814, "b": 9.749, "c": 9.833}, "sites": [["Ti", "4c", 0, 0.1992, 0.25], ["Ti", "8f", 0, 0.1433, 0.5528], ["O", "4c", 0, 0.7511, 0.25], ["O", "8f", 0, 0.0449, 0.118], ["N", "8f", 0, 0.3071, 0.0772]], "relaxed_in": "r²SCAN", "starting_structure": "a calculated one from the Materials Project"}, "values": {"host_band_gap_eV": 2.73, "stable_charges": [1, 0], "transition_levels": [{"charges": "+1/0", "above_valence_band_eV": 2.72, "below_conduction_band_eV": 0.01, "kind": "shallow donor"}], "formation_energy_with_fermi_level_at_valence_band_top_eV": {"+1": -1.21, "0": 1.52, "-1": 4.53}, "formation_energy_with_fermi_level_in_mid_gap_eV": 0.16, "growth_for_these_energies": {"favours_the_defect": "most", "chemical_potentials_from_elements_at_0_K_eV": {"H": -0.71}, "in_equilibrium_with": ["H₂ gas at 1000 K and 1 bar"]}}, "ground_state": {"method": "r²SCAN", "program": "our DFT code", "energy_above_hull_meV_per_atom": 14, "magnetic_order": "none"}, "notes_on_the_results": {"notes": ["Aligned by the mean electrostatic potential, HSE06's valence-band top lies 0.39 eV below r²SCAN's, and its conduction-band bottom 0.50 eV above r²SCAN's, whose gap is 1.85 eV with the supercell's settings. Unless it is said below, a deep level stays put while those edges move, so its depth changes by that edge's shift.", "The formation energies and levels are from single points in our DFT code with r²SCAN, at the same k-point, on the structures that VASP relaxed: the perfect cell's and the defect's at charges of +1, 0 and −1. The elements' energies are our DFT code's too, as the chemical potentials are. The structures, the spins, the orbitals that decide which states count and the band masses are VASP's. So are r²SCAN's own gap and band edges above.", "The level (+1/0) is shallow: no deeper state of its electron was found by a search that began in PBEsol, and a hydrogen-like model with a calculated band mass of 1 free-electron masses binds it by roughly 0.011 eV. No negative state was found to be stable in the gap (though the crossing (+1/−1) lies only 0.13 eV inside the conduction band).", "At a charge of +1, it has 1 N at 1.04 Å.", "At a charge of −1 it or the atoms near it can rearrange, but the best such structure that was found misses being stable by 0.28 eV where it comes nearest: it has 2 Ti at 1.91 Å and 1 O at 2.10 Å.", "H₂ is taken as no richer than at 1000 K and 1 bar, and all else is at 0 K. Steam and hydrogen's other gaseous compounds are counted only as solids at 0 K, so in a crystal that hydrogen reduces easily the true formation energy is higher. With the Fermi level less than 1.21 eV above the valence-band top its energy is below zero, so it would form until it had pushed the Fermi level back.", "Another form of this crystal is 4 meV per atom lower, so this one may be unstable to a distortion that this supercell can't hold."]}, "run_times": {"this_property": ["Our DFT code, r²SCAN single point, 5 runs: from 15 s (16 atoms, 48 k-points) to 61 s (81 atoms, 1 k-point, spin-polarised) on 4 vCPUs (Intel Xeon), summing to 3.1 min.", "Our DFT code, HSE06 single point with band energies (16 atoms, 81 k-points, bands at 3 k-points): 98 s on 16 vCPUs (AMD EPYC).", "Our DFT code, r²SCAN single point with band energies (16 atoms, 108 k-points, bands at 4 k-points): 11 s on 4 vCPUs (AMD EPYC).", "Our DFT code, r²SCAN DFPT Γ-point phonons, permittivity and Born charges with their ground state (16 atoms, 80 k-points, further k-points of its own for the field's response): 36 s on 16 vCPUs (AMD EPYC).", "pydefect, finite-size charge corrections, 15 runs: 2 to 4 s each on 4 vCPUs, summing to 39 s.", "Its runs, timed or not, include those on the perfect crystal, and any on an element, but not those behind its hull of competing phases."]}}